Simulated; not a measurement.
{"formula": "AgPdCrO4", "space_group": "Imma", "property": "effective masses", "method": {"name": "r²SCAN+U without spin–orbit coupling or phonons, as the bare bands' conductivity masses, averaged over each edge's carriers at 300 K", "program": "The DFT code and BoltzTraP2 26.3.1"}, "notes": ["A carrier's mass is the harmonic mean over directions.", "The distance to the next band is the least at one k-point, among the states within 0.1 eV of the edge.", "The moments are held in their order, which a real crystal may have lost at 300 K. Another order, even of nearly the same energy, can halve or double a heavy mass.", "These masses can depend strongly on the U, and with the same U two codes differed by a quarter in one of our tests. Real carriers in such a crystal may hop as small polarons, which are left out.", "The remaining notes are on the crystal's structure and ground state.", "In our tests on oxides, the gap in r²SCAN with a U missed measured ones by 0.5 eV on average, and was about as often too wide as too narrow.", "r²SCAN+U can choose the wrong magnetic order, or give one to a crystal that really has none."], "caution": "Some of these results are doubtful; see the notes after them.", "structure": {"cell": {"a": 6.046, "b": 6.339, "c": 8.677}, "sites": [["Ag", "4e", 0, 0.25, 0.6401], ["Pd", "4a", 0, 0, 0], ["Cr", "4c", 0.25, 0.25, 0.25], ["O", "8h", 0, 0.0469, 0.2324], ["O", "8i", 0.2133, 0.25, 0.0203]], "relaxed_in": "r²SCAN+U (U = 1 eV on Cr)", "starting_structure": "a calculated one from the Alexandria database"}, "values": {"electron_mass_mₑ": 1.7, "electron_masses_by_direction_mₑ": {"along a": 0.96, "along c": 2.3, "along b": 3.3}, "electron_density_of_states_mass_mₑ": 3.3, "effective_density_of_conduction_states_at_300_K_per_cm3": 1.5e+20, "distance_to_the_next_conduction_band_of_its_spin_eV": 0.0, "hole_mass_mₑ": 5.6, "hole_masses_by_direction_mₑ": {"along b": 4.4, "along c": 4.6, "along a": 11}, "hole_density_of_states_mass_mₑ": 7.3, "effective_density_of_valence_states_at_300_K_per_cm3": 5e+20, "distance_to_the_next_valence_band_of_its_spin_eV": 0.0}, "ground_state": {"method": "r²SCAN+U", "program": "dft", "energy_above_hull_meV_per_atom": 46, "magnetic_order": "antiferromagnetic"}, "notes_on_the_results": {"notes": ["Two bands of one spin meet at the valence top.", "HSE06 puts a band edge in another valley, so the masses may differ from these.", "The gap of these bands, 0.69 eV, is well under HSE06's, 1.57, but HSE06 can overstate the gaps of such compounds, so either may be the nearer.", "The magnetic cell is twice as large as the crystal's primitive cell. That folds the bands, so the next band can be the same one, brought from another wavevector."], "on_the_method": {"known_error": "We have no test on magnets or on bands as narrow as its holes', whose masses depend strongly on the functional and the U, and whose real carriers often hop as small polarons."}}, "run_times": {"this_property": ["r²SCAN+U single point with band energies, 7 runs (28 atoms, 108 k-points, spin-polarised): from 25 s (bands at 1 k-point) to 1.8 min (bands at 320 k-points) on 16 vCPUs (AMD EPYC), summing to 7.8 min.", "BoltzTraP2, band interpolation and Boltzmann transport (28 atoms, 24 bands, 588 irreducible k-points): 27 s on 4 vCPUs (AMD EPYC).", "Together these used 2.1 vCPU-hours."]}}